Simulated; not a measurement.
{"film": "amorphous InGaZnO₄ (cooled at 270 K/ps)", "defect": "one added H", "series": "Added H atoms in amorphous InGaZnO₄ (cooled at 270 K/ps), from site to site", "method": "Plane-wave PAW DFT in our DFT code, at the one k-point (¼, ¼, ¼) and at the film's own fixed lattice. r²SCAN found the structures, with the middle of a smooth cutoff at 330 eV in the searches and then at 540 eV. HSE06, DD-PBE0 and HISS are single points at those structures, at 510 eV. DD-PBE0 has 1/ε∞ = 0.279 of exact exchange, by the film's calculated ε∞, and HISS is a double range-separated hybrid. An even number of electrons was relaxed without spin, and then tested for a lower magnetic state in r²SCAN, but in the hybrids only at saddles with a narrow gap. \"HSE06, relaxed\" is no single point, but has each structure converged again in HSE06. At each charge DFT relaxed starting structures about the site, and for a full shell that stayed there a learned potential proposed more. The lowest form at the site was taken, which needn't be the lowest in the cell. Where hops were searched, it then settled, step by step, into any lower minimum that it reaches with its electrons kept, either over less than 0.2 eV or, if that minimum is no hop away, by a way no higher than its lowest hop. Values are for the settled form unless they say otherwise. H was searched throughout one sphere, of radius 3.5 Å about an O, so its forms lie at different places. At +1 it's a hydroxyl. At −1 it was searched as H⁻ on metal, and separately as a hydroxyl beside two electrons that metals trap within 4.2 Å of the H, and a level takes the lower of those in each method unless it says otherwise. That second search mostly began by drawing two metals together as the O between them made way. It had no learned potential, hops or settling, so how fast its form arises is unknown, and charge 0 wasn't started from it. A hop moves an O or H by over 1.5 Å to another site, or changes what an H is bonded to. It keeps any trapped electrons at every minimum and saddle on its way, and in r²SCAN has a barrier back of at least 0.15 eV. Its barrier is r²SCAN's highest saddle over the start, with no zero-point energy or correction for images. Where it has several, those within 0.1 eV of that one were tested too, and some lower ones, as where its prefactor is large. Its rate adds the waiting time over any of them that lengthens the wait by a quarter or more in some method. An untested one may still be the slowest. A rate is along that one way, and counts no time in any minimum but the start. A hop's end may fall further. A single hop may be undone, so these aren't the activation energies of diffusion. Climbing-image nudged elastic bands (NEBs) ran towards the likeliest neighbouring minima. A saddle was sought at each hump, and any that converged was relaxed down both sides, until saddles, or NEBs with no hump, joined the two ends, or a few rounds had run. The lowest hops found are given, with each sort of end in turn. Rates are from harmonic transition-state theory with quantum modes and no thermal expansion, times Skodje and Truhlar's tunnelling factor for a parabolic barrier. A prefactor is one saddle's rate divided by exp(−barrier/kT), so it includes the zero-point energy, which the barrier leaves out. Every method's rate has r²SCAN's prefactor, in which any other mode within 15 cm⁻¹ of zero counts as 15. The modes are the whole cell's, at the lower cutoff. Structures and charges are r²SCAN's. In, Ga and Zn count as bonded to O within 2.65, 2.35 and 2.5 Å, and to H within 2.45, 2.2 and 2.25. A bond to O is broken or made if it passes that by 0.15 Å on both sides. Coordinates are in Å from the O, the vacant site, the H or the middle of two H.", "film's_making": "The film is modelled by 8 cubic, periodic and stoichiometric cells of 168 atoms, with no surface and no hydrogen of their own. A learned potential cooled each from a melt, at 270 K/ps from 1,900 to 700 K, at no pressure. r²SCAN relaxed the cells to zero pressure, though a cube keeps a shear stress of about 1 GPa, and aged them: it put a vacancy (neutral, and +2) or a proton at each O, or a hydride beside each metal atom, relaxed, undid that and relaxed again, and kept any form that was over 0.04 eV lower with no O–O or metal–metal bond. A wider search can still find lower ones. A sputtered or ALD film isn't made so, and its structure may differ.", "known_errors": "At 34 sites r²SCAN's search was repeated with twice the effort and another seed. Of their 50 lowest barriers, 37 stayed within 0.05 eV. The rest moved by a median of 24%, and three several-fold, mostly as the defect began in another form. At the full cutoff and with opposite finite differences, 12 hops' r²SCAN prefactors moved by 0.08 of a decade (root mean square; 20%), but the harmonic approximation itself wasn't tested. Converged again in cells eight times as large, in r²SCAN at the lower cutoff, 61 barriers moved by 0.10 eV (root mean square; 12% of their mean), and most where the defect rearranges the film widely. Nine more had saddles whose filled level lay over r²SCAN's conduction edge or within 0.3 eV of it, and at least four of those ionised. Even with their electrons kept at the defect, the nine fell by 25% on average (17% in HSE06 at those structures), and two by over 75%. At the same structures, 31 r²SCAN barriers differed in VASP by 0.05 eV (root mean square; 6%). Against the RPA at the same structures, 36 barriers of defects with H were on average 12% lower in r²SCAN, and 7 to 8% in HSE06 and DD-PBE0, while HISS's scattered by 12%. For 24 of bare vacancies, the root mean square difference was 5% in HSE06 and DD-PBE0, 10% in r²SCAN and 14% in HISS. ", "lab_check": "We found no measurement of single hops in a film, or of H⁻'s, so only H⁺'s long-range diffusion was tested. For H⁺ in crystalline In₂O₃, HSE06's diffusivity at 450 °C was 6 times the measured one, within our bar of 30 times, but its activation energy was 44% (0.21 eV) too high, which misses our bar of 25%. In amorphous InGaZnO₄, HSE06's diffusivity (a geometric mean of eight cells) was off from four measured ones by a factor of 12 (from the logarithms' root mean square), within the bar of 30, being about 12 times too low at 100 °C and 19 times too high at 400. Its activation energy was 54% (0.44 eV) over the slope through those four, which misses the bar of 25%, and the other methods' were 46 to 68% over. The search was widened after the first comparison, in which HSE06 had a factor of 14 and 61%. The four are from one study, by way of a later paper's figure, of films rich in H whose ratio we took to be 1:1:1, and don't lie on one line: deuterium's slope up to 200 °C is 0.89 eV, and H's from 300 °C is 1.29. In crystalline ZnO, where we set no bar as measured slopes disagree, HSE06's diffusivity at 300 °C was about 85 times two measured ones, which traps may lower. Models of films' anneals and transistors' drift that were built on like calculations have missed their tests against measurements.", "cell": {"atoms": "In24 Ga24 Zn24 O96", "side_Å": 13.01, "film's_density_g/cm³": 5.75}, "site": "cell 3, site 101, an O that was chosen at random, apart from its cell's others", "charges": [{"charge": "+1", "start": {"hydrogen_is": "a hydroxyl", "hydrogen": [{"nearest_O_Å": 0.975, "next_O_Å": 2.21, "between_those_O_Å": 3.11, "nearest_O's_metals": "Zn at 2.08 Å (5 O), Zn at 2.11 Å (4 O), In at 2.19 Å (5 O)", "Bader_charge_e": 0.6}]}, "search": "14 relaxations at neighbouring places, 22 NEBs and 21 saddles", "hops": [{"hop": "the proton moves to another O", "saddles_on_the_way": 2, "H_moves_Å": [4.22], "film's_change": {"furthest_move": "O by 0.52 Å", "move_over_0.5_Å": "1 O"}, "saddle": {"its_unstable_mode_moves_most": "H", "hydrogen": [{"nearest_O_Å": 1.156, "next_O_Å": 1.32, "between_those_O_Å": 2.39, "nearest_O's_metals": "Zn at 2.03 Å (5 O), Zn at 2.07 Å (4 O), In at 2.13 Å (4 O)", "Bader_charge_e": 0.6}], "atoms_within_3.5_Å_of_the_moving_H_xyz": "H 0.00 0.00 0.00; O -0.18 -1.00 -0.56; O -0.09 1.31 0.05; Zn 0.93 0.17 -1.79; In -2.21 -0.44 -0.31; Ga -1.25 2.16 1.21; O -2.40 0.59 1.52; Zn 2.61 -1.22 0.55; O 2.66 -0.71 -1.32; Zn 0.58 -2.91 -0.85; O 2.59 0.28 1.74; In 0.96 3.12 -0.70; O -2.77 0.80 -1.82; O 2.07 1.87 -1.96", "imaginary_wavenumber_cm⁻¹": 931}, "end": {"hydrogen_is": "a hydroxyl", "hydrogen": [{"nearest_O_Å": 0.983, "next_O_Å": 2.02, "between_those_O_Å": 2.97, "nearest_O's_metals": "Ga at 1.91 Å (5 O), In at 2.32 Å (6 O), Zn at 2.42 Å (5 O)", "Bader_charge_e": 0.61}]}, "end_over_the_start_eV": {"r²SCAN": 0.02, "HSE06": 0.0, "DD-PBE0": -0.01, "HISS": -0.06, "HSE06, relaxed": -0.01}, "barrier_eV": {"r²SCAN": 0.9, "HSE06": 0.86, "DD-PBE0": 0.86, "HISS": 0.87, "HSE06, relaxed": 0.86}, "barrier's_range_across_methods": {"eV": 0.04, "percent_of_their_mean": 5}, "repeats": [{"method": "Exact exchange with RPA correlation in our DFT code, on r²SCAN's orbitals, with a screening cutoff of 200 eV and at the same k-point and structures. The program warns of so coarse a mesh, but in one InGaZnO₄ cell a 2×2×2 one moved a level and two barriers by under 0.01 eV (about 1% of a barrier).", "barrier_eV": 0.94}], "zero-point_change_eV": -0.1, "other_saddles_that_slow_it": [{"over_r²SCAN's_highest_eV": {"r²SCAN": -0.19, "HSE06": -0.12, "DD-PBE0": -0.11, "HISS": -0.05}, "imaginary_wavenumber_cm⁻¹": 70, "zero-point_change_eV": -0.05, "prefactor_THz": {"100 °C": 92.0, "250 °C": 80.0, "400 °C": 76.0}}], "rates": {"100 °C": {"prefactor_THz": 470.0, "log10_of_the_rate_per_second": {"r²SCAN": 2.5, "HSE06": 3.0, "DD-PBE0": 2.9, "HISS": 2.6, "HSE06, relaxed": 3.1}, "range_in_decades": 0.5, "H's_rate_over_D's": 4.8}, "250 °C": {"prefactor_THz": 150.0, "log10_of_the_rate_per_second": {"r²SCAN": 5.5, "HSE06": 5.9, "DD-PBE0": 5.8, "HISS": 5.6, "HSE06, relaxed": 5.9}, "range_in_decades": 0.4, "H's_rate_over_D's": 3.0}, "400 °C": {"prefactor_THz": 83.0, "log10_of_the_rate_per_second": {"r²SCAN": 7.2, "HSE06": 7.4, "DD-PBE0": 7.4, "HISS": 7.2, "HSE06, relaxed": 7.5}, "range_in_decades": 0.3, "H's_rate_over_D's": 2.4}}, "notes": ["Its rates, and H's over D's (in r²SCAN), count the other saddle given too, while the barrier and the prefactor beside them are those of r²SCAN's highest alone. A height over it is from single points at both saddles, as the search left them, with spin tested only at a narrow gap. Relaxed HSE06 takes HSE06's."]}, {"hop": "the proton moves to another O", "saddles_on_the_way": 2, "H_moves_Å": [3.45], "film's_change": {"furthest_move": "Ga by 0.90 Å", "move_over_0.5_Å": "1 Ga and 2 O", "bonds_broken": "1 Ga–O", "bonds_made": "1 Ga–O"}, "saddle": {"its_unstable_mode_moves_most": "H", "hydrogen": [{"nearest_O_Å": 1.199, "next_O_Å": 1.27, "between_those_O_Å": 2.38, "nearest_O's_metals": "Zn at 1.99 Å (4 O), Zn at 2.07 Å (4 O), In at 2.17 Å (6 O)", "Bader_charge_e": 0.6}], "atoms_within_3.5_Å_of_the_moving_H_xyz": "H 0.00 0.00 0.00; O 0.76 -0.81 0.46; O -0.59 0.49 -1.02; Zn 0.18 -1.38 -1.44; Zn 2.27 0.46 0.18; Zn 0.40 2.02 -1.81; In -2.37 1.52 -0.64; O 2.24 1.07 -1.67; O 0.05 0.65 2.93; In 0.85 -1.30 2.58; O -1.40 -2.44 -1.15; In -2.35 -2.09 0.63; O 2.15 2.09 1.30; O -3.33 -0.23 0.05; O -0.74 3.22 -0.50; O -1.94 -1.24 2.48", "imaginary_wavenumber_cm⁻¹": 1025}, "end": {"hydrogen_is": "a hydroxyl", "hydrogen": [{"nearest_O_Å": 0.979, "next_O_Å": 2.07, "between_those_O_Å": 2.71, "nearest_O's_metals": "Zn at 2.04 Å (4 O), Zn at 2.19 Å (4 O), In at 2.22 Å (6 O)", "Bader_charge_e": 0.59}]}, "end_over_the_start_eV": {"r²SCAN": 0.8, "HSE06": 0.79, "DD-PBE0": 0.78, "HISS": 0.74, "HSE06, relaxed": 0.79}, "barrier_eV": {"r²SCAN": 1.03, "HSE06": 1.05, "DD-PBE0": 1.06, "HISS": 1.11, "HSE06, relaxed": 1.06}, "barrier's_range_across_methods": {"eV": 0.07, "percent_of_their_mean": 7}, "zero-point_change_eV": -0.12, "rates": {"100 °C": {"prefactor_THz": 300.0, "log10_of_the_rate_per_second": {"r²SCAN": 0.5, "HSE06": 0.2, "DD-PBE0": 0.1, "HISS": -0.5, "HSE06, relaxed": 0.2}, "range_in_decades": 1.0, "H's_rate_over_D's": 4.9}, "250 °C": {"prefactor_THz": 84.0, "log10_of_the_rate_per_second": {"r²SCAN": 4.0, "HSE06": 3.8, "DD-PBE0": 3.7, "HISS": 3.3, "HSE06, relaxed": 3.7}, "range_in_decades": 0.7, "H's_rate_over_D's": 3.1}, "400 °C": {"prefactor_THz": 44.0, "log10_of_the_rate_per_second": {"r²SCAN": 5.9, "HSE06": 5.8, "DD-PBE0": 5.7, "HISS": 5.4, "HSE06, relaxed": 5.7}, "range_in_decades": 0.6, "H's_rate_over_D's": 2.5}}}, {"hop": "the proton moves to another O", "saddles_on_the_way": 1, "H_moves_Å": [1.98], "film's_change": {"furthest_move": "O by 0.39 Å"}, "saddle": {"its_unstable_mode_moves_most": "H", "hydrogen": [{"nearest_O_Å": 1.166, "next_O_Å": 1.34, "between_those_O_Å": 2.43, "nearest_O's_metals": "Ga at 1.90 Å (4 O), In at 2.12 Å (5 O), Zn at 2.23 Å (4 O)", "Bader_charge_e": 0.61}], "atoms_within_3.5_Å_of_the_moving_H_xyz": "H 0.00 0.00 0.00; O -0.03 -1.14 0.24; O 0.58 1.21 0.03; Zn 2.00 -0.19 0.19; O -1.88 0.68 1.61; In -0.91 -1.19 2.17; Ga -0.63 -2.45 -0.99; In -0.93 2.41 0.86; O 2.78 -0.60 -1.47; O 0.33 -2.21 -2.52; O 2.76 -0.24 1.95; Ga 1.58 -0.92 -2.86; Zn 1.77 2.88 -0.40", "imaginary_wavenumber_cm⁻¹": 924}, "end": {"hydrogen_is": "a hydroxyl", "hydrogen": [{"nearest_O_Å": 0.985, "next_O_Å": 2.02, "between_those_O_Å": 2.74, "nearest_O's_metals": "Ga at 1.93 Å (4 O), In at 2.17 Å (5 O), Zn at 2.29 Å (4 O)", "Bader_charge_e": 0.62}]}, "end_over_the_start_eV": {"r²SCAN": 0.92, "HSE06": 0.94, "DD-PBE0": 0.94, "HISS": 0.93, "HSE06, relaxed": 0.94}, "barrier_eV": {"r²SCAN": 1.08, "HSE06": 1.12, "DD-PBE0": 1.13, "HISS": 1.18, "HSE06, relaxed": 1.12}, "barrier's_range_across_methods": {"eV": 0.1, "percent_of_their_mean": 9}, "zero-point_change_eV": -0.13, "rates": {"100 °C": {"prefactor_THz": 540.0, "log10_of_the_rate_per_second": {"r²SCAN": 0.1, "HSE06": -0.4, "DD-PBE0": -0.5, "HISS": -1.2, "HSE06, relaxed": -0.4}, "range_in_decades": 1.3, "H's_rate_over_D's": 3.5}, "250 °C": {"prefactor_THz": 180.0, "log10_of_the_rate_per_second": {"r²SCAN": 3.8, "HSE06": 3.5, "DD-PBE0": 3.4, "HISS": 2.9, "HSE06, relaxed": 3.5}, "range_in_decades": 1.0, "H's_rate_over_D's": 2.6}, "400 °C": {"prefactor_THz": 100.0, "log10_of_the_rate_per_second": {"r²SCAN": 5.9, "HSE06": 5.6, "DD-PBE0": 5.5, "HISS": 5.1, "HSE06, relaxed": 5.6}, "range_in_decades": 0.7, "H's_rate_over_D's": 2.2}}}]}, {"charge": "−1", "start": {"hydrogen_is": "H on metal", "hydrogen": [{"nearest_O_Å": 2.369, "its_metals": "Ga at 1.57 Å (3 O)", "Bader_charge_e": -0.46}]}, "search": "59 relaxations at neighbouring places, 20 NEBs and 24 saddles", "ionising": "It can give electrons to the conduction band, as it becomes a hydroxyl. In r²SCAN the lowest such way found has its top 1.70 eV over the start. That is only an upper bound, and has no rate, since the band lies well over its true edge at this k-point.", "hops": [{"hop": "H moves among the metals", "saddles_on_the_way": 3, "H_moves_Å": [2.38], "film's_change": {"furthest_move": "O by 1.12 Å", "move_over_0.5_Å": "7 O, 2 In, 3 Ga and 2 Zn", "bonds_broken": "1 In–O, 3 Ga–O and 2 Zn–O", "bonds_made": "1 In–O, 1 Ga–O and 2 Zn–O"}, "saddle": {"its_unstable_mode_moves_most": "H", "hydrogen": [{"nearest_O_Å": 2.553, "its_metals": "In at 1.90 Å (4 O)", "Bader_charge_e": -0.49}], "atoms_within_3.5_Å_of_the_moving_H_xyz": "H 0.00 0.00 0.00; In 1.89 -0.10 -0.24; Ga -2.08 1.18 0.49; O 1.51 -1.94 0.68; O -0.88 2.53 0.23; Ga 0.00 -2.14 1.65; O -2.56 0.10 -0.92; O 1.79 1.44 -1.66; O 2.14 0.97 1.66; O -1.57 -2.47 0.82; Ga -2.60 -1.72 -0.47; O -2.43 0.46 2.11; Ga 0.97 0.65 3.05; O -0.01 -1.01 3.12; In 0.49 3.03 -1.40", "imaginary_wavenumber_cm⁻¹": 47}, "end": {"hydrogen_is": "H on metal", "hydrogen": [{"nearest_O_Å": 2.84, "its_metals": "In at 1.78 Å (4 O)", "Bader_charge_e": -0.41}]}, "end_over_the_start_eV": {"r²SCAN": 0.66, "HSE06": 0.62, "DD-PBE0": 0.64, "HISS": 0.64, "HSE06, relaxed": 0.62}, "barrier_eV": {"r²SCAN": 0.91, "HSE06": 0.87, "DD-PBE0": 0.89, "HISS": 0.93, "HSE06, relaxed": 0.88}, "barrier's_range_across_methods": {"eV": 0.05, "percent_of_their_mean": 6}, "repeats": [{"method": "Exact exchange with RPA correlation in our DFT code, on r²SCAN's orbitals, with a screening cutoff of 200 eV and at the same k-point and structures. The program warns of so coarse a mesh, but in one InGaZnO₄ cell a 2×2×2 one moved a level and two barriers by under 0.01 eV (about 1% of a barrier).", "barrier_eV": 0.99}], "zero-point_change_eV": -0.07, "rates": {"100 °C": {"prefactor_THz": 590.0, "log10_of_the_rate_per_second": {"r²SCAN": 2.5, "HSE06": 3.0, "DD-PBE0": 2.7, "HISS": 2.3, "HSE06, relaxed": 2.9}, "range_in_decades": 0.7, "H's_rate_over_D's": 1.5}, "250 °C": {"prefactor_THz": 420.0, "log10_of_the_rate_per_second": {"r²SCAN": 5.9, "HSE06": 6.2, "DD-PBE0": 6.0, "HISS": 5.7, "HSE06, relaxed": 6.1}, "range_in_decades": 0.5, "H's_rate_over_D's": 1.3}, "400 °C": {"prefactor_THz": 350.0, "log10_of_the_rate_per_second": {"r²SCAN": 7.7, "HSE06": 8.0, "DD-PBE0": 7.9, "HISS": 7.6, "HSE06, relaxed": 8.0}, "range_in_decades": 0.4, "H's_rate_over_D's": 1.2}}}, {"hop": "from H on metal to a hydroxyl", "saddles_on_the_way": 4, "H_moves_Å": [2.65], "film's_change": {"furthest_move": "O by 1.08 Å", "move_over_0.5_Å": "4 O, 1 Ga and 1 Zn", "bonds_broken": "1 In–O, 2 Ga–O and 1 Zn–O", "bonds_made": "2 In–O and 2 Zn–O"}, "saddle": {"its_unstable_mode_moves_most": "H", "hydrogen": [{"nearest_O_Å": 1.194, "next_O_Å": 2.27, "between_those_O_Å": 3.13, "nearest_O's_metals": "Ga at 1.97 Å (4 O), Ga at 2.03 Å (4 O), Ga at 2.08 Å (4 O)", "Bader_charge_e": 0.2}], "atoms_within_3.5_Å_of_the_moving_H_xyz": "H 0.00 0.00 0.00; O 0.50 -0.61 0.90; Ga -0.76 1.00 -1.39; Ga 0.77 -1.78 -0.66; Ga 1.63 1.07 1.01; O -2.09 0.88 -0.03; Ga -0.91 -1.15 2.33; O -0.78 -2.23 -1.45; O 0.49 2.55 1.19; O 2.34 -1.36 -1.47; O -1.27 0.63 2.74; O 2.82 1.45 -0.31; Zn -3.11 -0.74 0.19; In -1.73 2.30 1.48; O -2.13 -2.05 1.35; O -0.27 2.75 -1.82; O -1.76 0.36 -2.92", "imaginary_wavenumber_cm⁻¹": 1188}, "end": {"hydrogen_is": "a hydroxyl", "hydrogen": [{"nearest_O_Å": 0.983, "next_O_Å": 1.84, "between_those_O_Å": 2.81, "nearest_O's_metals": "Ga at 2.07 Å (3 O), Zn at 2.09 Å (4 O), In at 2.27 Å (5 O)", "Bader_charge_e": 0.58}], "trapped_electrons": {"of_the_highest_filled_level": "Ga with 3 O has 21% (and gains 0.70 e), Ga with 3 O has 16% (and gains 0.51 e)", "closest_of_those_metals": "Ga–Ga at 2.41 Å, against 4.15 in the perfect film"}}, "end_over_the_start_eV": {"r²SCAN": 0.62, "HSE06": 0.56, "DD-PBE0": 0.59, "HISS": 0.69, "HSE06, relaxed": 0.56}, "barrier_eV": {"r²SCAN": 2.11, "HSE06": 2.17, "DD-PBE0": 2.24, "HISS": 2.51, "HSE06, relaxed": 2.17}, "barrier's_range_across_methods": {"eV": 0.4, "percent_of_their_mean": 18}, "zero-point_change_eV": -0.09, "rates": {"100 °C": {"prefactor_THz": 2700.0, "log10_of_the_rate_per_second": {"HSE06": -13.9, "DD-PBE0": -14.9, "HISS": -18.4, "HSE06, relaxed": -13.9}, "range_in_decades": 4.5, "H's_rate_over_D's": 3.4}, "250 °C": {"prefactor_THz": 1000.0, "log10_of_the_rate_per_second": {"HSE06": -5.9, "DD-PBE0": -6.6, "HISS": -9.2, "HSE06, relaxed": -5.9}, "range_in_decades": 3.2, "H's_rate_over_D's": 2.1}, "400 °C": {"prefactor_THz": 670.0, "log10_of_the_rate_per_second": {"HSE06": -1.4, "DD-PBE0": -2.0, "HISS": -4.0, "HSE06, relaxed": -1.4}, "range_in_decades": 2.5, "H's_rate_over_D's": 1.8}}, "notes": ["At the saddle, in r²SCAN, the highest filled level lies over the conduction edge or within 0.3 eV of it, so in a larger cell the band may take its electrons."]}]}], "note_on_the_runs": "A run of rough relaxations has up to four, with the time of all and the steps of the longest.", "run_times": ["rough r²SCAN relaxations of a search, in our DFT code, 21 runs (169 atoms): 118 to 593 s each on 8 vCPUs (AMD EPYC).", "rough r²SCAN bands, with their saddles and descents, in our DFT code, 42 runs (169 atoms): 114 to 2,227 s each on 8 vCPUs (AMD EPYC).", "r²SCAN saddle search and single point, in our DFT code, 6 runs (169 atoms): 233 to 287 s each on 8 vCPUs (AMD EPYC).", "single points in HSE06, DD-PBE0, HISS, with the search for lower states, in our DFT code, 10 runs (169 atoms): 38 to 107 s each on one H200.", "HSE06 saddle search and single point, in our DFT code, 5 runs (169 atoms): 26 to 41 s each on one H200.", "r²SCAN relaxation and single point, in our DFT code, 5 runs (169 atoms): 213 to 266 s each on 8 vCPUs (AMD EPYC).", "HSE06 relaxation and single point, in our DFT code, 5 runs (169 atoms): 21 to 29 s each on one H200.", "the whole cell's rough r²SCAN force constants, by finite differences, in our DFT code, 7 runs (169 atoms): 181 to 203 s each on one H200.", "single point with r²SCAN, then the RPA, in our DFT code, 4 runs (169 atoms): 90 to 93 s each on one H200.", "the whole cell's rough r²SCAN force constants, by finite differences, in our DFT code (169 atoms): 186 s on one H100.", "single points in r²SCAN, HSE06, DD-PBE0, HISS, with the search for lower states, in our DFT code, 2 runs (169 atoms): 41 to 75 s each on one H100."]}